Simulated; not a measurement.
{"formula": "Ba3Zr2TiO9", "space_group": "P-3m1", "property": "effective masses", "method": {"name": "r²SCAN without spin–orbit coupling or phonons, as the bare bands' conductivity masses, averaged over each edge's carriers at 300 K", "program": "The DFT code and BoltzTraP2 26.3.1", "known_error": "In our tests against HSE06 with spin–orbit coupling, r²SCAN's mean masses were 8% off for the electrons of 12 semiconductors and 13% off for the holes of nine, which were mostly too light."}, "notes": ["A carrier's mass is the harmonic mean over directions.", "The distance to the next band is the least at one k-point, among the states within 0.1 eV of the edge.", "The remaining notes are on the crystal's structure and ground state.", "In a wide-gap oxide of Ti, V, Nb, Ta, Mo or W, the gap in r²SCAN is typically 0 to 15% below the measured edge of absorption, by our tests."], "values": {"electron_mass_mₑ": 0.8, "electron_masses_by_direction_mₑ": {"in the ab plane": 0.8, "along c": 0.82}, "electron_density_of_states_mass_mₑ": 2.5, "effective_density_of_conduction_states_at_300_K_per_cm3": 9.8e+19, "conduction_bottom_at": "Γ", "distance_to_the_next_conduction_band_eV": 0.0, "hole_mass_mₑ": 2.0, "hole_masses_by_direction_mₑ": {"in the ab plane": 2.0, "along c": 2.1}, "hole_density_of_states_mass_mₑ": 6.5, "effective_density_of_valence_states_at_300_K_per_cm3": 4.2e+20, "valence_top_at": "A", "distance_to_the_next_valence_band_eV": 0.0}, "structure": {"cell": {"a": 5.841, "c": 7.16}, "sites": [["Ba", "1a", 0, 0, 0], ["Ba", "2d", "1/3", "2/3", 0.3361], ["Zr", "2d", "1/3", "2/3", 0.8273], ["Ti", "1b", 0, 0, 0.5], ["O", "3e", 0.5, 0, 0], ["O", "6i", 0.1612, 0.8388, 0.6597]], "relaxed_in": "r²SCAN", "starting_structure": "a calculated one from the Alexandria database"}, "ground_state": {"method": "r²SCAN", "program": "dft", "energy_above_hull_meV_per_atom": 3, "magnetic_order": "none"}, "notes_on_the_results": {"notes": ["Three bands meet at the conduction bottom.", "Three bands meet at the valence top."]}, "run_times": {"this_property": ["r²SCAN single point with band energies (15 atoms, 4×4×4 k-mesh, bands at 38 k-points): 13 s on 4 vCPUs (AMD EPYC).", "r²SCAN single point with band energies, 5 runs (15 atoms, 4×4×4 k-mesh): from 11 s (bands at 262 k-points) to 23 s (bands at 320 k-points) on 16 vCPUs (AMD EPYC), summing to 79 s.", "BoltzTraP2, band interpolation and Boltzmann transport (15 atoms, 10 bands, 750 irreducible k-points): 22 s on 4 vCPUs (Intel Xeon).", "Together these used 23 vCPU-minutes."]}}